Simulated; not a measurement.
{"formula": "Sr2SiO3Cl2", "space_group": "I4/m", "property": "effective masses", "method": {"name": "r²SCAN without spin–orbit coupling or phonons, as the bare bands' conductivity masses, averaged over each edge's carriers at 300 K", "program": "The DFT code and BoltzTraP2 26.3.1", "known_error": "We have no test on bands as narrow as its holes', whose masses depend strongly on the functional, and whose real carriers often hop as small polarons, while in our tests the electrons' masses of 12 semiconductors were 8% off HSE06's."}, "notes": ["A carrier's mass is the harmonic mean over directions.", "The distance to the next band is the least at one k-point, among the states within 0.1 eV of the edge.", "Coordinates of k are in the reciprocal axes of the conventional cell.", "The remaining notes are on the crystal's structure and ground state.", "The gap in r²SCAN is typically 20 to 30% too narrow, by our tests."], "caution": "Some of these results are doubtful; see the notes after them.", "values": {"electron_mass_mₑ": 0.48, "electron_masses_by_direction_mₑ": {"in the ab plane": 0.5, "along c": 0.45}, "electron_density_of_states_mass_mₑ": 0.48, "effective_density_of_conduction_states_at_300_K_per_cm3": 8.2e+18, "conduction_bottom_at": "Γ", "distance_to_the_next_conduction_band_eV": 0.97, "hole_mass_mₑ": 6.0, "hole_masses_by_direction_mₑ": {"in the ab plane": 24, "along c": 2.4}, "hole_density_of_states_mass_mₑ": 8.8, "effective_density_of_valence_states_at_300_K_per_cm3": 6.6e+20, "valence_top_at": "zone-boundary point k = (0.5, 0.5, 0)", "distance_to_the_next_valence_band_eV": 0.02}, "structure": {"cell": {"a": 11.207, "c": 9.528}, "sites": [["Sr", "16i", 0.0823, 0.2512, 0.2304], ["Si", "8h", 0.3179, 0.4044, 0], ["O", "8h", 0.3366, 0.5508, 0], ["O", "16i", 0.1281, 0.7549, 0.3538], ["Cl", "4d", 0, 0.5, 0.25], ["Cl", "4e", 0, 0, 0.2029], ["Cl", "8h", 0.1, 0.7453, 0]], "relaxed_in": "r²SCAN", "starting_structure": "a calculated one from the Materials Project"}, "ground_state": {"method": "r²SCAN", "program": "dft", "energy_above_hull_meV_per_atom": 0, "magnetic_order": "none"}, "notes_on_the_results": {"notes": ["HSE06 puts the valence top at Γ, so the holes' masses may differ from these."]}, "run_times": {"this_property": ["r²SCAN single point with band energies, 5 runs (32 atoms, 3×3×3 k-mesh): from 12 s (bands at 18 k-points) to 53 s (bands at 320 k-points) on 16 vCPUs (AMD EPYC), summing to 3.0 min.", "r²SCAN single point with band energies, 2 runs (32 atoms, 3×3×3 k-mesh): 14 s (bands at 1 k-point) and 17 s (bands at 3 k-points) on 4 vCPUs (AMD EPYC).", "BoltzTraP2, band interpolation and Boltzmann transport (32 atoms, 13 bands, 290 irreducible k-points): 7 s on 4 vCPUs (Intel Xeon).", "Together these used 51 vCPU-minutes."]}}